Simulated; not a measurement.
{"formula": "Sr2(NO3)(OH)3", "space_group": "P-62m", "property": "effective masses", "method": {"name": "r²SCAN without spin–orbit coupling or phonons, as the bare bands' conductivity masses, averaged over each edge's carriers at 300 K", "program": "The DFT code and BoltzTraP2 26.3.1"}, "notes": ["A carrier's mass is the harmonic mean over directions.", "The distance to the next band is the least at one k-point, among the states within 0.1 eV of the edge.", "A density-of-states mass gives the effective density of states at 300 K, and can lie under the conductivity mass where a band isn't parabolic.", "The remaining notes are on the crystal's structure and ground state.", "The gap in r²SCAN is typically 20 to 30% too narrow, by our tests."], "caution": "Some of these results are doubtful; see the notes after them.", "values": {"electron_mass_mₑ": 3.1, "electron_masses_by_direction_mₑ": {"in the ab plane": 3.2, "along c": 2.9}, "electron_density_of_states_mass_mₑ": 2.8, "effective_density_of_conduction_states_at_300_K_per_cm3": 1.1e+20, "conduction_bottom_at": "A", "distance_to_the_next_conduction_band_eV": 4.32, "hole_mass_mₑ": 5.7, "hole_masses_by_direction_mₑ": {"in the ab plane": 32, "along c": 2.2}, "hole_density_of_states_mass_mₑ": 12, "effective_density_of_valence_states_at_300_K_per_cm3": 1.1e+21, "valence_top_at": "K", "distance_to_the_next_valence_band_eV": 0.0}, "structure": {"cell": {"a": 6.596, "c": 3.555}, "sites": [["Sr", "2c", "1/3", "2/3", 0], ["N", "1a", 0, 0, 0], ["H", "3g", 0.3082, 0, 0.5], ["O", "3f", 0.8102, 0, 0], ["O", "3g", 0.4543, 0, 0.5]], "relaxed_in": "r²SCAN", "starting_structure": "a measured one from the Crystallography Open Database"}, "ground_state": {"method": "r²SCAN", "program": "dft", "energy_above_hull_meV_per_atom": 0, "magnetic_order": "none"}, "notes_on_the_results": {"notes": ["HSE06 puts the valence top at Γ, so the holes' masses may differ from these."], "on_the_method": {"known_error": "We have no test on bands as narrow as its electrons' and holes', whose masses depend strongly on the functional, and whose real carriers often hop as small polarons."}}, "run_times": {"this_property": ["r²SCAN single point with band energies, 2 runs (12 atoms, 112 k-points): 5 s (bands at 9 k-points) and 8 s (bands at 56 k-points) on 4 vCPUs (AMD EPYC).", "r²SCAN single point with band energies, 3 runs (12 atoms, 112 k-points): from 7 s (bands at 171 k-points) to 10 s (bands at 320 k-points) on 16 vCPUs, summing to 25 s.", "BoltzTraP2, band interpolation and Boltzmann transport (12 atoms, 6 bands, 196 irreducible k-points): 7 s on 4 vCPUs (AMD EPYC).", "Together these used 8.0 vCPU-minutes."]}}